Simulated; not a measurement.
{"formula": "Ag2HPO4", "space_group": "P3_112", "property": "spin–orbit splittings at the band edges", "method": {"name": "r²SCAN with spin–orbit coupling", "program": "dft", "known_error": "In our tests on 11 semiconductors with no atom heavier than tellurium, r²SCAN's split-off energies were typically 5% under the measured ones (in Carrier and Wei, arXiv:cond-mat/0403409), while its gaps are usually too narrow, and its spin splittings have had only one test against measurement (Sakano et al., arXiv:1205.3005)."}, "notes": ["The bands, and so the gap, were made self-consistent with spin–orbit coupling, with no atom moved.", "Coordinates of k are in the reciprocal axes of the conventional cell.", "The remaining notes are on the crystal's structure and ground state.", "r²SCAN puts Cu's and Ag's filled d levels too high, so such a compound's gap is typically 0.8 to 1.5 eV too narrow, and can close."], "structure": {"cell": {"a": 6.319, "c": 8.628}, "sites": [["Ag", "3a", 0.0695, 0.9305, "1/3"], ["Ag", "3a", 0.8003, 0.1997, "1/3"], ["H", "3b", 0.352, 0.648, "5/6"], ["P", "3a", 0.4923, 0.5077, "1/3"], ["O", "6c", 0.1778, 0.4687, 0.8819], ["O", "6c", 0.4065, 0.1466, 0.7466]], "relaxed_in": "r²SCAN", "starting_structure": "a measured one from the Crystallography Open Database"}, "values": {"r²SCAN_gap_without_the_coupling_eV": 1.75, "r²SCAN_gap_with_the_coupling_eV": 1.71, "valence_top_at": "near k = (0.67, −0.33, 0.33)", "conduction_bottom_at": "Γ", "valence_spin_splitting_meV": 24, "conduction_spin_splitting_meV": 0, "conduction_spin_splitting_coefficient_α_eV_Å": "under 0.05"}, "ground_state": {"method": "r²SCAN", "program": "dft", "energy_above_hull_meV_per_atom": 4, "magnetic_order": "none"}, "notes_on_the_results": {"notes": ["Without the coupling, neither edge is a threefold level that lies clear of the other bands, so no split-off energy is given.", "Spins at the valence edge: the band's two branches lie 24 meV apart, with their spins along [0 0 1]. The edge is a valley away from the k-points at which time reversal makes them meet, so it has no linear coefficient. Of such points the band comes nearest to the edge at M, 24 meV lower, near which its branches part by 2αk, with α of 0.16 eV Å roughly along [0 1 0] and next to nothing across it.", "Spins at the conduction edge: the band's two branches lie within 1 meV of each other. Near Γ they have no splitting that is linear in k, or one with a coefficient under 0.05 eV Å."]}, "run_times": {"this_property": ["r²SCAN+SOC single point with band energies (24 atoms, 48 k-points, with a search for the band edges over many further k-points): 66 s on 16 vCPUs (AMD EPYC)."]}}